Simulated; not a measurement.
{"formula": "LiZr2(AsO4)3", "space_group": "R-3c", "property": "infrared spectrum", "method": {"name": "r²SCAN, from the harmonic vibrations at Γ and the Born charges", "program": "dft", "known_error": "In our tests of r²SCAN on 200 measured infrared and Raman lines of 41 crystals, half of the frequencies were within 1.6% and nine in ten within 7%, soft ones worst, but no intensity was compared with a measurement."}, "notes": ["By symmetry, the optical modes are 8A1g + 17Eg, seen in Raman spectra alone; 9A2u + 18Eu, seen in infrared spectra alone; and 9A1u + 9A2g, seen in neither.", "Only a few kinds of bond are examined in naming a mode's motion, so it may also stretch others.", "The lines are at their harmonic, transverse frequencies, and a negative one is imaginary. Stability away from Γ wasn't calculated. Intensities are areas, averaged over directions and for a mole of the formula as it's written. A relative one has the largest as 100, and is null where symmetry forbids the line. Brackets give the direction of the field that is absorbed. Only the main shares of the kinetic energy are given.", "The remaining notes are on the crystal's structure and ground state.", "A real form can lie above another if it is made at high pressure or temperature. DFT can also misrank two forms, as r²SCAN puts rutile above anatase, and hcp Co above bcc.", "The gap in r²SCAN is typically 20 to 30% too narrow, by our tests."], "caution": "Some of these results are doubtful; see the notes after them.", "values": {"infrared_active_lines": 27, "strongest_line_cm-1": null, "as_calculated_for_the_unstable_structure": {"strongest_line_cm-1": 806, "its_intensity_km_per_mol": 6386, "total_intensity_km_per_mol": 17666, "highest_polar_longitudinal_frequency_cm-1": 1035, "lines": [{"frequency_cm-1": -90, "symmetry": "Eu (⊥ c)", "relative_intensity": 0, "raman_active": false, "kinetic_energy": "Li 83%"}, {"frequency_cm-1": -72, "symmetry": "Eu (⊥ c)", "relative_intensity": 4, "raman_active": false, "kinetic_energy": "Li 86%"}, {"frequency_cm-1": 70, "symmetry": "Eg", "relative_intensity": null, "raman_active": true, "kinetic_energy": "O 70%, As 28%", "motion": "shifts AsO₄ groups"}, {"frequency_cm-1": 70, "symmetry": "Eu (⊥ c)", "relative_intensity": 0, "raman_active": false, "kinetic_energy": "O 66%, As 29%"}, {"frequency_cm-1": 87, "symmetry": "A2g", "relative_intensity": null, "raman_active": false, "kinetic_energy": "O 99%", "motion": "turns AsO₄ groups"}, {"frequency_cm-1": 91, "symmetry": "Eg", "relative_intensity": null, "raman_active": true, "kinetic_energy": "Zr 44%, O 37%, As 19%"}, {"frequency_cm-1": 106, "symmetry": "A2u (∥ c)", "relative_intensity": 4, "raman_active": false, "kinetic_energy": "O 50%, As 34%", "motion": "shifts AsO₄ groups"}, {"frequency_cm-1": 112, "symmetry": "A1u", "relative_intensity": null, "raman_active": false, "kinetic_energy": "O 73%, Zr 19%", "motion": "turns AsO₄ groups"}, {"frequency_cm-1": 115, "symmetry": "A2g", "relative_intensity": null, "raman_active": false, "kinetic_energy": "As 45%, O 33%, Zr 22%", "motion": "shifts AsO₄ groups"}, {"frequency_cm-1": 118, "symmetry": "A1g", "relative_intensity": null, "raman_active": true, "kinetic_energy": "Zr 44%, As 33%, O 23%"}, {"frequency_cm-1": 118, "symmetry": "A2u (∥ c)", "relative_intensity": 0, "raman_active": false, "kinetic_energy": "O 93%", "motion": "turns AsO₄ groups"}, {"frequency_cm-1": 122, "symmetry": "Eg", "relative_intensity": null, "raman_active": true, "kinetic_energy": "As 46%, O 34%, Zr 20%", "motion": "shifts AsO₄ groups"}, {"frequency_cm-1": 130, "symmetry": "Eu (⊥ c)", "relative_intensity": 2, "raman_active": false, "kinetic_energy": "Zr 37%, O 29%, As 27%"}, {"frequency_cm-1": 151, "symmetry": "Eg", "relative_intensity": null, "raman_active": true, "kinetic_energy": "O 59%, As 20%, Zr 20%"}, {"frequency_cm-1": 169, "symmetry": "A2g", "relative_intensity": null, "raman_active": false, "kinetic_energy": "O 55%, As 43%", "motion": "shifts AsO₄ groups"}, {"frequency_cm-1": 174, "symmetry": "A1u", "relative_intensity": null, "raman_active": false, "kinetic_energy": "O 48%, Zr 23%, Li 16%"}, {"frequency_cm-1": 177, "symmetry": "Eu (⊥ c)", "relative_intensity": 0, "raman_active": false, "kinetic_energy": "O 86%", "motion": "turns AsO₄ groups"}, {"frequency_cm-1": 191, "symmetry": "A1g", "relative_intensity": null, "raman_active": true, "kinetic_energy": "O 93%", "motion": "turns AsO₄ groups"}, {"frequency_cm-1": 196, "symmetry": "Eg", "relative_intensity": null, "raman_active": true, "kinetic_energy": "O 85%", "motion": "turns AsO₄ groups"}, {"frequency_cm-1": 197, "symmetry": "A2u (∥ c)", "relative_intensity": 7, "raman_active": false, "kinetic_energy": "O 55%, Zr 23%"}, {"frequency_cm-1": 203, "symmetry": "A1u", "relative_intensity": null, "raman_active": false, "kinetic_energy": "Li 38%, O 38%, As 16%"}, {"frequency_cm-1": 210, "symmetry": "Eu (⊥ c)", "relative_intensity": 3, "raman_active": false, "kinetic_energy": "O 50%, Zr 27%, As 23%"}, {"frequency_cm-1": 211, "symmetry": "A2g", "relative_intensity": null, "raman_active": false, "kinetic_energy": "Zr 62%, O 36%"}, {"frequency_cm-1": 231, "symmetry": "Eu (⊥ c)", "relative_intensity": 0, "raman_active": false, "kinetic_energy": "O 85%", "motion": "turns AsO₄ groups"}, {"frequency_cm-1": 232, "symmetry": "Eg", "relative_intensity": null, "raman_active": true, "kinetic_energy": "O 86%"}, {"frequency_cm-1": 241, "symmetry": "A1g", "relative_intensity": null, "raman_active": true, "kinetic_energy": "O 65%, Zr 31%"}, {"frequency_cm-1": 249, "symmetry": "A2u (∥ c)", "relative_intensity": 6, "raman_active": false, "kinetic_energy": "Li 57%, O 36%"}, {"frequency_cm-1": 258, "symmetry": "Eg", "relative_intensity": null, "raman_active": true, "kinetic_energy": "O 49%, Zr 33%, As 18%"}, {"frequency_cm-1": 267, "symmetry": "Eu (⊥ c)", "relative_intensity": 3, "raman_active": false, "kinetic_energy": "O 58%, Zr 27%"}, {"frequency_cm-1": 272, "symmetry": "Eu (⊥ c)", "relative_intensity": 51, "raman_active": false, "kinetic_energy": "O 71%, Zr 23%"}, {"frequency_cm-1": 288, "symmetry": "A2u (∥ c)", "relative_intensity": 6, "raman_active": false, "kinetic_energy": "O 65%"}, {"frequency_cm-1": 296, "symmetry": "Eu (⊥ c)", "relative_intensity": 4, "raman_active": false, "kinetic_energy": "O 88%", "motion": "bends AsO₄ groups"}, {"frequency_cm-1": 298, "symmetry": "Eg", "relative_intensity": null, "raman_active": true, "kinetic_energy": "O 65%, Zr 22%"}, {"frequency_cm-1": 300, "symmetry": "A2g", "relative_intensity": null, "raman_active": false, "kinetic_energy": "O 74%, As 24%"}, {"frequency_cm-1": 307, "symmetry": "A1u", "relative_intensity": null, "raman_active": false, "kinetic_energy": "O 48%, Li 32%, Zr 18%"}, {"frequency_cm-1": 330, "symmetry": "A1g", "relative_intensity": null, "raman_active": true, "kinetic_energy": "O 71%, As 24%", "motion": "bends AsO₄ groups"}, {"frequency_cm-1": 338, "symmetry": "Eg", "relative_intensity": null, "raman_active": true, "kinetic_energy": "O 78%", "motion": "bends AsO₄ groups"}, {"frequency_cm-1": 342, "symmetry": "A1u", "relative_intensity": null, "raman_active": false, "kinetic_energy": "O 61%, As 30%", "motion": "bends AsO₄ groups"}, {"frequency_cm-1": 343, "symmetry": "Eu (⊥ c)", "relative_intensity": 0, "raman_active": false, "kinetic_energy": "O 81%", "motion": "bends AsO₄ groups"}, {"frequency_cm-1": 359, "symmetry": "Eg", "relative_intensity": null, "raman_active": true, "kinetic_energy": "O 82%", "motion": "bends AsO₄ groups"}, {"frequency_cm-1": 360, "symmetry": "Eu (⊥ c)", "relative_intensity": 0, "raman_active": false, "kinetic_energy": "O 53%, As 39%", "motion": "bends AsO₄ groups"}, {"frequency_cm-1": 362, "symmetry": "A1g", "relative_intensity": null, "raman_active": true, "kinetic_energy": "O 99%", "motion": "bends AsO₄ groups"}, {"frequency_cm-1": 381, "symmetry": "A2g", "relative_intensity": null, "raman_active": false, "kinetic_energy": "O 62%, As 38%", "motion": "bends AsO₄ groups"}, {"frequency_cm-1": 387, "symmetry": "A2u (∥ c)", "relative_intensity": 0, "raman_active": false, "kinetic_energy": "As 34%, O 31%, Zr 26%"}, {"frequency_cm-1": 388, "symmetry": "A1u", "relative_intensity": null, "raman_active": false, "kinetic_energy": "O 83%", "motion": "bends AsO₄ groups"}, {"frequency_cm-1": 392, "symmetry": "Eg", "relative_intensity": null, "raman_active": true, "kinetic_energy": "O 80%, As 19%", "motion": "bends AsO₄ groups"}, {"frequency_cm-1": 422, "symmetry": "Eu (⊥ c)", "relative_intensity": 1, "raman_active": false, "kinetic_energy": "O 65%, As 21%", "motion": "bends AsO₄ groups"}, {"frequency_cm-1": 422, "symmetry": "Eg", "relative_intensity": null, "raman_active": true, "kinetic_energy": "O 58%, As 26%, Zr 16%", "motion": "bends AsO₄ groups"}, {"frequency_cm-1": 425, "symmetry": "A1u", "relative_intensity": null, "raman_active": false, "kinetic_energy": "O 65%, Zr 19%"}, {"frequency_cm-1": 447, "symmetry": "A1g", "relative_intensity": null, "raman_active": true, "kinetic_energy": "O 65%, Zr 18%, As 17%", "motion": "bends AsO₄ groups"}, {"frequency_cm-1": 449, "symmetry": "A2u (∥ c)", "relative_intensity": 18, "raman_active": false, "kinetic_energy": "O 64%, As 35%", "motion": "bends AsO₄ groups"}, {"frequency_cm-1": 471, "symmetry": "Eg", "relative_intensity": null, "raman_active": true, "kinetic_energy": "O 65%, As 29%", "motion": "bends AsO₄ groups"}, {"frequency_cm-1": 502, "symmetry": "Eu (⊥ c)", "relative_intensity": 0, "raman_active": false, "kinetic_energy": "O 64%, As 24%", "motion": "bends AsO₄ groups"}, {"frequency_cm-1": 527, "symmetry": "A2g", "relative_intensity": null, "raman_active": false, "kinetic_energy": "O 71%, As 18%", "motion": "bends AsO₄ groups"}, {"frequency_cm-1": 803, "symmetry": "Eg", "relative_intensity": null, "raman_active": true, "kinetic_energy": "O 82%, As 18%", "motion": "stretches As–O antisymmetrically"}, {"frequency_cm-1": 806, "symmetry": "Eu (⊥ c)", "relative_intensity": 100, "raman_active": false, "kinetic_energy": "O 82%, As 18%", "motion": "stretches As–O antisymmetrically"}, {"frequency_cm-1": 823, "symmetry": "Eu (⊥ c)", "relative_intensity": 2, "raman_active": false, "kinetic_energy": "O 84%, As 16%", "motion": "stretches As–O antisymmetrically"}, {"frequency_cm-1": 829, "symmetry": "Eg", "relative_intensity": null, "raman_active": true, "kinetic_energy": "O 85%, As 15%", "motion": "stretches As–O antisymmetrically"}, {"frequency_cm-1": 831, "symmetry": "A2u (∥ c)", "relative_intensity": 34, "raman_active": false, "kinetic_energy": "O 85%", "motion": "stretches As–O antisymmetrically"}, {"frequency_cm-1": 843, "symmetry": "Eu (⊥ c)", "relative_intensity": 10, "raman_active": false, "kinetic_energy": "O 87%", "motion": "stretches As–O antisymmetrically"}, {"frequency_cm-1": 845, "symmetry": "Eg", "relative_intensity": null, "raman_active": true, "kinetic_energy": "O 86%", "motion": "stretches As–O antisymmetrically"}, {"frequency_cm-1": 846, "symmetry": "A1g", "relative_intensity": null, "raman_active": true, "kinetic_energy": "O 84%, As 16%", "motion": "stretches As–O antisymmetrically"}, {"frequency_cm-1": 855, "symmetry": "A2g", "relative_intensity": null, "raman_active": false, "kinetic_energy": "O 84%, As 16%", "motion": "stretches As–O antisymmetrically"}, {"frequency_cm-1": 923, "symmetry": "A1u", "relative_intensity": null, "raman_active": false, "kinetic_energy": "O 96%", "motion": "stretches As–O"}, {"frequency_cm-1": 936, "symmetry": "Eg", "relative_intensity": null, "raman_active": true, "kinetic_energy": "O 98%", "motion": "stretches As–O symmetrically"}, {"frequency_cm-1": 938, "symmetry": "Eu (⊥ c)", "relative_intensity": 9, "raman_active": false, "kinetic_energy": "O 99%", "motion": "stretches As–O symmetrically"}, {"frequency_cm-1": 965, "symmetry": "A1g", "relative_intensity": null, "raman_active": true, "kinetic_energy": "O 100%", "motion": "stretches As–O symmetrically"}, {"frequency_cm-1": 994, "symmetry": "A2u (∥ c)", "relative_intensity": 10, "raman_active": false, "kinetic_energy": "O 87%", "motion": "stretches As–O antisymmetrically"}, {"frequency_cm-1": 995, "symmetry": "A2g", "relative_intensity": null, "raman_active": false, "kinetic_energy": "O 87%", "motion": "stretches As–O antisymmetrically"}, {"frequency_cm-1": 1013, "symmetry": "A1u", "relative_intensity": null, "raman_active": false, "kinetic_energy": "O 88%", "motion": "stretches As–O antisymmetrically"}]}}, "structure": {"cell": {"a": 9.205, "c": 22.167}, "sites": [["Li", "6b", 0, 0, 0], ["Zr", "12c", 0, 0, 0.1404], ["As", "18e", 0.2947, 0, 0.25], ["O", "36f", 0.0038, 0.1902, 0.3113], ["O", "36f", 0.0186, 0.1809, 0.9229]], "relaxed_in": "r²SCAN", "starting_structure": "a calculated one from the Materials Project"}, "ground_state": {"method": "r²SCAN", "program": "dft", "energy_above_hull_meV_per_atom": 16, "magnetic_order": "none"}, "notes_on_the_results": {"notes": ["No line or strength counts as a value, since the structure is unstable.", "The Born charges, as means over directions and each element's atoms, are 1.27 for Li, 5.69 for Zr, 4.05 for As and −2.07 for O. A line's dipole needn't follow from the mean Born charges, since their principal values run from −3.90 to −1.03 for O.", "An imaginary frequency means that in r²SCAN the crystal would distort along that vibration. Moving the atoms along the vibration at 90i cm⁻¹ would lower the space group to Cc or C2, or further, depending on how its components are combined.", "The remaining notes are on the crystal's structure and ground state.", "The crystal lies 16 meV per atom above another structure of this formula, one from the Materials Project in space group P2_1/c."]}, "run_times": {"this_property": ["r²SCAN DFPT Γ-point phonons, permittivity and Born charges with their ground state (36 atoms, 16 k-points, further k-points of its own for the field's response): 97 s on 16 vCPUs (Intel Xeon)."]}}